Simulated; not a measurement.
{"formula": "Ba4B11O20F", "space_group": "Cmc2_1", "property": "relaxed structure and ground state", "method": {"name": "revPBE", "program": "dft", "in_general": "The crystal is relaxed with density functional theory in a plane-wave PAW code, using revPBE, a GGA functional, with spin. DFT starts from a learned potential's guess (PET-MAD or PET-OMat) where that lies near the starting structure, and from the starting structure too where the guess goes far. A few collinear magnetic orders are tried wherever a moment survives, and the relaxation keeps the starting symmetry unless such an order lowers it. All this is at 0 K, for perfectly ordered crystals, without zero-point energy, spin–orbit coupling, a Hubbard U or long-range dispersion forces."}, "values": {"volume_Å3_per_atom": 13.03, "density_g_per_cm3": 3.56, "formation_energy_eV_per_atom": -2.57, "band_gap_eV": 5.0, "least_direct_gap_eV": 5.03, "magnetic_order": "none"}, "structure": {"cell": {"a": 19.26, "b": 11.025, "c": 8.839}, "sites": [["Ba", "4a", 0, 0.0817, 0], ["Ba", "4a", 0, 0.3313, 0.3504], ["Ba", "8b", 0.1763, 0.2432, 0.692], ["B", "4a", 0, 0.3101, 0.7522], ["B", "8b", 0.0647, 0.4013, -0.0191], ["B", "8b", 0.1481, 0.2496, 0.092], ["B", "8b", 0.1649, 0.0969, 0.3012], ["B", "8b", 0.1852, 0.0325, 0.0369], ["B", "8b", 0.1873, 0.4608, 0.0138], ["O", "4a", 0, 0.2389, 0.6277], ["O", "4a", 0, 0.4623, 0.0159], ["O", "8b", 0.0625, 0.3443, 0.8242], ["O", "8b", 0.0794, 0.305, 0.0935], ["O", "8b", 0.1205, 0.5036, 0.4812], ["O", "8b", 0.1479, 0.1416, -0.0089], ["O", "8b", 0.1591, 0.0764, 0.4548], ["O", "8b", 0.1701, 0.0019, 0.2001], ["O", "8b", 0.1675, 0.2155, 0.2515], ["O", "8b", 0.2028, 0.3388, 0.0382], ["O", "8b", 0.2381, 0.4501, 0.5187], ["F", "4a", 0, 0.0823, 0.2881]], "relaxed_in": "revPBE", "starting_structure": "a measured one from the Crystallography Open Database", "before_relaxation": {"space_group": "Cmc2_1", "cell": {"a": 18.811, "b": 10.715, "c": 8.603}, "sites": [["Ba", "4a", 0, 0.0865, 0], ["Ba", "4a", 0, 0.3266, 0.3717], ["Ba", "8b", 0.1743, 0.2508, 0.7132], ["B", "4a", 0, 0.3301, 0.7835], ["B", "8b", 0.0645, 0.4166, 0.0134], ["B", "8b", 0.1469, 0.2542, 0.1118], ["B", "8b", 0.1617, 0.0993, 0.3238], ["B", "8b", 0.1805, 0.0322, 0.059], ["B", "8b", 0.1903, 0.4664, 0.0361], ["O", "4a", 0, 0.2413, 0.6697], ["O", "4a", 0, 0.4785, 0.0554], ["O", "8b", 0.0621, 0.3686, 0.8509], ["O", "8b", 0.079, 0.3133, 0.1162], ["O", "8b", 0.1223, 0.4896, 0.5211], ["O", "8b", 0.143, 0.1431, 0.0106], ["O", "8b", 0.1534, 0.0794, 0.4788], ["O", "8b", 0.1665, 0.0025, 0.2238], ["O", "8b", 0.168, 0.2201, 0.2725], ["O", "8b", 0.2033, 0.3413, 0.0495], ["O", "8b", 0.2431, 0.4474, 0.5357], ["F", "4a", 0, 0.0881, 0.2976]]}}, "measured": ["Measured at an unlisted temperature: a = 18.811 Å, b = 10.715 Å and c = 8.603 Å (Wu et al., Journal of the American Chemical Society, 2013; COD 4119492). The relaxed volume is 8.2% larger. In the measured cell, the relaxed fractional coordinates put every atom within 0.27 Å of its measured place. One Ba atom's nearest F in the measured crystal lies at 2.63 Å, and in the relaxed one those two lie 2.80 Å apart. Either the calculation or the measurement may be at fault, since published coordinates are often much less sure than the cell."], "notes_on_the_results": {"notes": ["Relaxed Ba₄B₁₁O₂₀F: space group Cmc2_1, 72 atoms in the primitive cell, 13.03 Å³ per atom, 3.56 g/cm³", "Neighbours: Ba1 has 2 F at 2.55 and 2.60 Å (136° apart) and 4 O (2 at 2.93 and 2 at 3.01 Å) [4 more O at 3.50 to 3.55 Å]. Ba2 has 7 O (4 at 2.65 to 2.75 and 3 at 3.21 to 3.29 Å) and 1 F at 2.80 Å [2 more O at 3.58 Å]. Ba3 has 10 O at 2.71 to 3.59 Å [4 more O at 3.91 to 3.95 Å]. B1, B4 and B6 have 3 O at 1.35 to 1.41 Å. B2, B3 and B5 have 4 O at 1.45 to 1.52 Å. O1 has 1 B at 1.35 Å and 3 Ba (1 at 2.65 and 2 at 3.44 Å). O2, O3, O7, O8 and O11 have 2 B at 1.38 to 1.52 Å (118 to 127° apart) and 1 Ba at 2.71 to 2.99 Å. O4 and O6 have 2 B at 1.46 to 1.49 Å (118 to 120° apart) and 2 Ba at 2.75 to 3.01 Å. O5 has 2 B at 1.38 and 1.50 Å (118° apart) and 2 Ba at 3.21 and 3.59 Å. O9 has 2 B at 1.38 and 1.51 Å (122° apart) and 1 Ba at 3.09 Å. O10 has 2 B at 1.40 and 1.52 Å (122° apart) and 2 Ba at 2.84 and 3.28 Å. F has 3 Ba (1 at 2.55, 1 at 2.60 and 1 at 2.80 Å). The shortest Ba–B distance is 3.34 Å.", "DFT ends in this structure both from the starting structure and from a learned potential's guess.", "Formation energy: −2.570 eV per atom, from bcc Ba (space group Im-3m), α-rhombohedral B (space group R-3m), O₂ molecules and F₂ molecules.", "Magnetism: no moments survive from a start with parallel spins.", "Band gap (revPBE): 5.00 eV, indirect, from the zone-boundary point k = (1, 0, 0) to Γ. The least direct gap is 5.03 eV, at Γ. Here k is in the reciprocal axes of the conventional cell."]}, "run_times": {"this_calculation": ["The learned potential PET-MAD, first guess at the structure, which DFT may not use (72 atoms): 32 s on 4 vCPUs (AMD EPYC).", "revPBE single point, 3 runs (72 atoms): from 21 s (16 k-points, spin-polarised) to 54 s (48 k-points) on 16 vCPUs, summing to 1.8 min.", "revPBE relaxation, 2 runs (72 atoms): 13 s (8 k-points, 6 steps) and 45 s (16 k-points, 9 steps) on 16 vCPUs.", "revPBE single point with band energies, 2 runs (72 atoms, 12 k-points): 31 s (bands at 8 k-points) and 54 s (bands at 39 k-points) on 16 vCPUs (Intel Xeon).", "Together these used 69 vCPU-minutes."]}}